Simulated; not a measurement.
{"defect": "a dangling bond on O, backed by two Hf", "passivant": "F in place of the O", "place": "1.5 Å into the amorphous HfO₂ from interface 2, monolayer WS₂ over amorphous HfO₂", "stack": "amorphous HfO₂ on monolayer WS₂", "series": ["one dangling bond's passivants (at H197, a dangling bond on O, backed by two Hf) in a stack of amorphous HfO₂ on monolayer WS₂, by the passivant", "F in place of the O on the dangling bonds in a stack of amorphous HfO₂ on monolayer WS₂"], "model": "The clean cell has 198 atoms and is 12.7 × 11.0 Å in the plane. It repeats 6 Å of monolayer WS₂ and 13 Å of amorphous HfO₂, with no vacuum. The periodic stack alternates unstrained monolayer WS₂ with amorphous HfO₂, whose outermost O atoms are 11 Å apart, across van der Waals gaps. One S atom has a weak bond of 2.9 Å to an exposed Hf. The oxide's faces have 2.9 hydroxyl groups per nm². The oxide was melted and quenched alone, between flat walls, on the learned potential NEP89, and then annealed on the learned potential PET-MAD, while a restraint kept the film from polarising along the normal. This one was chosen from 8 that r²SCAN+rVV10 relaxed, by their energies, gaps, built-in fields and odd coordinations. It was made with Mo, of which W then replaced all. r²SCAN+rVV10 aged it by keeping whichever of 294 local disturbances lowered it without ordering the glass further, and relaxed its atoms and its period. It is one model of many possible local structures.", "method": "Plane-wave PAW DFT in our DFT code, with waves that fade out about a cutoff of 510 eV and end at 561, the one k-point (¼, ¼, ¼) and 0.01 eV of Gaussian smearing. The meta-GGA r²SCAN and the screened hybrid HSE06 each relaxed all the atoms, at a fixed lattice. In this stack r²SCAN has rVV10 and HSE06 has D3(BJ), and the others have no dispersion. In the model that corrects for periodic images, the sheet has its bulk crystal's permittivities over one layer's spacing, and a further 0.6 Å of vacuum, with smoothed edges, parts it from the insulator on each side. That width was fitted to the far atoms' potentials in 58 charged states of such stacks with glasses, and in five with h-BN. The learned potential PET-MAD, which knows no charge, relaxed 9 starts of the bare defect and 11 with the passivant, and proposed their forms. Rough neutral single points, and then the relaxed states' orbitals, suggested which charges could be stable with the Fermi level between about -1.3 and 3.7 eV on HSE06's scale below. No charge past ±4 was tried, nor past ±2 in a cell that differs from the clean one only by an O atom or an added H. r²SCAN relaxed the likeliest forms, and any that were built by rule, with the charge +1, 0 or −1 when bare and 0 with the passivant. HSE06 relaxed the lowest of them, and further starts. Each charge's lowest state was then solved again with a free spin and a search for lower electronic states. A charge counts only if it stays at the defect, and its periodic images are removed by this study's own solution of Komsa and Pasquarello's model for layered dielectrics. The single points are only of the charges that HSE06 holds. So small a cell can't show a shallow level. A layer's band edges are calculated apart, in the same functional on a k-mesh, and lined up by the potential at its inner atoms. They are the bulk material's, and lack a thin layer's confinement, though a monolayer's are those of the lone sheet. A crystal's have r²SCAN's shift from spin–orbit coupling, which nothing else has, and a glass's lie in the tails of its bands. No energy has vibrations or temperature.", "known_errors": "Against 10 measured activation energies of H₂'s reaction with dangling bonds and of the H's loss, with zero-point terms, HSE06 was 0.35 eV off on average (16% of their size). That missed our marks, but beat predicting no change between like cases. The others' mean misses were: HISS 0.36 eV (17%), r²SCAN 0.39 eV (18%). At the Si and Ge of a channel, its barriers counted from H₂ in the gas were on average 0.33 eV too low (21%), and its energies to free an H atom 0.48 eV too high (18%). Some of the measured barriers count from H₂ dissolved in the oxide, which could move that first error by 0.1 eV (6%) either way. Those are all in Si, SiGe, SiC or SiO₂, and no other material's, passivant's or step's energy was checked. r²SCAN's anharmonic X–H stretches were on average 2.6% from 12 measured ones, some of them on free surfaces. That failed our check, as it did no better between like cases than predicting no change. Against 10 measured levels of dangling bonds at Si and SiC under SiO₂, HSE06 was 0.58 eV off on average (28% of the gap). That failed our check, as it did no better between like cases than predicting no change. On Si its +1/0 levels were on average 0.31 eV too low (28%), and its 0/−1 levels 0.13 eV too high (12%). On SiC those of a C adatom over a second-layer C, which may not be the measured centre, were 2.01 eV too high (62%). Against 46 measured levels of main-group defects in bulk crystals, placed in the middle of such stacks' channels, HSE06 gave a value for 43, and was 0.13 eV off on average (7% of the gap). That missed our marks, but beat predicting no change between like cases. Against 24 measured levels of transition metals placed likewise, HSE06 was 0.18 eV off on average (13% of the gap). That passed our check. Against 9 measured levels in insulators, which are less surely assigned, HSE06 gave a value for 7, and was 0.54 eV off on average (8% of the insulator's calculated gap), mostly too low. That missed our marks, but beat predicting no change between like cases. Against 36 measured valence offsets at insulators, HSE06 was 0.73 eV off on average (36% of their size), mostly too low. That missed our marks, but beat predicting no change between like cases. HSE06's isotropic hyperfine couplings were a median of 22% from 9 measured ones. That missed our marks, but beat predicting no change between like cases. A 4×4 k-mesh moved r²SCAN's formation energies of seven defects by up to 0.03 eV (about 1%) in a stack on Si that is 12 Å wide, and a Si vacancy's by 0.18 eV (about 5%) in one of 11 Å. The search for forms had one round unless the method says two, and it can miss a lower one, above all in a glass. After one round, a harder search put some charge over 0.1 eV lower in r²SCAN in 18 of 70 random defects, by 0.55 eV on average (19% of those formation energies) and up to 1.3. After two, a third round did so in 8 of 50 others, by 0.47 eV on average (23% of those formation energies) and up to 1.0. A state with fewer than two unpaired electrons had our DFT code's light search for lower electronic states, and its standard one lowered none of 180 such states. In 139 defects, VASP's r²SCAN levels on the same structures differed by 0.02 eV on average (0.8% of the first layer's HSE06 gap). In 73 cases drawn at random, a wider search from another seed found a passivated form over 0.1 eV lower in r²SCAN for 21, by up to 3.44 eV (74% of its binding energy). In 69 cases, VASP's r²SCAN binding energy on the same structures differed by 0.03 eV on average (0.5%).", "notes": ["Bare: The defect may have further levels in its own layer's wider gap, since a charge whose orbital lies in the bands of monolayer WS₂ can't be kept on it here.", "With the passivant: No other charge was run, as no form had an orbital at the defect that could take one in that range. This cell can't show a shallow level.", "With the passivant: The defect may have further levels in its own layer's wider gap, since a charge whose orbital lies in the bands of monolayer WS₂ can't be kept on it here."], "conventions": "Edges, levels and orbitals count from each functional's own valence edge of monolayer WS₂, where that layer comes nearest to the bare defect. A built-in field makes that edge vary with depth, which moves any energy that changes the charge. A binding energy is what it takes to remove the passivant, and a reaction energy is negative where passivation gives energy off. An energy at an edge or at mid-gap has the Fermi level there in monolayer WS₂, and each defect in its lowest held charge. Atoms keep their numbers in the clean stack, added ones follow those, and z runs across the layers. Each near atom is at its periodic image nearest the defect, so a bond may cross the cell's edge. An IAO charge is an atom's charge in our DFT code's intrinsic atomic orbitals.", "band_edges_eV": {"HSE06": {"monolayer WS₂": {"valence": 0.0, "conduction": 2.07}, "amorphous HfO₂": {"valence": -1.34, "conduction": 4.22}}, "HISS": {"monolayer WS₂": {"valence": 0.0, "conduction": 2.15}, "amorphous HfO₂": {"valence": -1.78, "conduction": 4.58}}, "TASK": {"monolayer WS₂": {"valence": 0.0, "conduction": 1.78}, "amorphous HfO₂": {"valence": -0.77, "conduction": 4.55}}, "r²SCAN": {"monolayer WS₂": {"valence": 0.0, "conduction": 1.71}, "amorphous HfO₂": {"valence": -0.86, "conduction": 3.56}}}, "reaction_energy_at_mid-gap_eV": {"exchanging atoms with F₂ molecules and O₂ molecules": {"HSE06": -2.32, "HISS": -2.59, "r²SCAN": -2.18}}, "effect on the gap of monolayer WS₂": {"bare, it has a deep level in the gap; with the passivant, it is neutral across the gap": ["HSE06", "HISS"], "bare, it has the charge −1 across the gap, as a fixed charge or an ionised acceptor; with the passivant, it is neutral across the gap": ["r²SCAN"]}, "lowest_held_charges_as_the_Fermi_level_rises_through_that_gap": {"bare": {"HSE06": ["+1", "−1"], "HISS": ["+1", "0", "−1"], "TASK": ["−1"], "r²SCAN": ["−1"]}, "passivated": {"HSE06": ["0"], "HISS": ["0"], "r²SCAN": ["0"]}}, "charge_transition_levels_eV": {"bare": {"+1/0, which are never the lowest together in HSE06": {"HSE06": 0.15, "HISS": 0.17, "TASK": -0.25}, "+1/−1": {"HSE06": 0.11, "HISS": 0.18, "TASK": -0.24}, "0/−1, which are never the lowest together in HSE06": {"HSE06": 0.06, "HISS": 0.19, "TASK": -0.22, "r²SCAN": -0.15}}, "passivated": "No deep level was found."}, "agreement_of_the_functionals": {"all_give_the_reaction_with_the_elements_one_sign": true, "all_give_one_effect_on_the_gap": false}, "bare_at_mid-gap_in_HSE06": [{"charge": "−1", "net_spin_moment_mu_B": 0, "atoms": [{"atom": "O109", "bonds_angstrom": {"Hf49": 1.936, "Hf87": 2.062}, "bond_angles_degrees": [100.3], "iao_charge": -0.77, "iao_charge_in_the_clean_stack": -0.78}], "largest_move_of_a_host_atom_angstrom": {"within 5 Å": 0.29, "beyond": 0.07}, "localised_orbitals": [{"eV": -1.11, "spin": "both", "filling": 1.0, "share_on_the_near_atoms": 0.45, "largest_shares": {"O109": 0.22, "O156": 0.08, "O152": 0.08, "O146": 0.06}}], "included_correction_for_periodic_images_eV": 0.06}], "passivated_in_HSE06": [{"charge": "0", "net_spin_moment_mu_B": 0, "atoms": [{"atom": "F199", "bonds_angstrom": {"Hf49": 2.162, "Hf87": 2.194}, "bond_angles_degrees": [96.7], "iao_charge": -0.53}], "new_bonds_angstrom": {"Hf49–F199": 2.16, "Hf87–F199": 2.19}, "largest_move_of_a_host_atom_angstrom": {"within 5 Å": 0.15, "beyond": 0.08}, "included_correction_for_periodic_images_eV": 0.0, "near_atoms_angstrom": {"F199": [0.0, 0.0, 0.0], "Hf49": [1.4, -0.52, -1.57], "Hf87": [-1.78, 0.14, -1.28], "O152": [-0.44, -1.6, -1.78], "O115": [0.01, 0.93, -2.39], "O131": [2.4, 1.11, -1.01], "H195": [0.16, -2.65, 1.02], "O181": [-2.6, -1.46, -0.32], "S40": [0.3, 0.18, 3.02], "O114": [0.1, 3.25, -0.19], "O154": [-2.35, 2.13, -0.83], "O101": [-0.01, -3.35, 0.39], "O189": [3.27, -0.89, 0.12], "H196": [3.16, -1.01, 1.06], "O96": [2.16, -2.48, -1.65], "Hf62": [2.02, 3.1, -0.6], "O106": [-2.12, -0.29, -3.27]}}], "run_times": ["r²SCAN relaxation in our DFT code, 5 runs (197 to 198 atoms): 143 to 753 s each on 16 vCPUs (AMD EPYC, Intel Xeon).", "search of the defect's forms with the learned potential PET-MAD, 2 runs (197 atoms): 85 to 200 s each on 16 vCPUs (AMD EPYC, Intel Xeon).", "r²SCAN single point with a search for lower states in our DFT code (198 atoms): 217 s on 16 vCPUs (AMD EPYC).", "r²SCAN rough single points on the proposed forms in our DFT code, 2 runs (197 atoms): 60 to 364 s each on 16 vCPUs (AMD EPYC, Intel Xeon Platinum 8259CL).", "r²SCAN relaxation in our DFT code, 4 runs (197 atoms): 18 to 22 s each on one H100.", "r²SCAN single point with a search for lower states in our DFT code, 3 runs (197 atoms): 16 to 17 s each on one H100.", "HSE06 relaxation in our DFT code (198 atoms): 1,190 s on 16 vCPUs (AMD EPYC).", "HSE06 single point with a search for lower states in our DFT code (198 atoms): 57 s on one H200.", "HSE06 relaxation in our DFT code, 4 runs (197 atoms): 20 to 40 s each on one H100.", "HSE06 single point with a search for lower states in our DFT code, 4 runs (197 atoms): 54 to 56 s each on one H100.", "HISS single point with a search for lower states in our DFT code, 5 runs (197 to 198 atoms): 72 to 91 s each on one H100.", "TASK single point with a search for lower states in our DFT code, 3 runs (197 atoms): 16 to 25 s each on one H100.", "TASK single point with a search for lower states in our DFT code (198 atoms): 602 s on 16 vCPUs (AMD EPYC)."]}